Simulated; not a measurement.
{"material": "amorphous SiO₂/largely crystalline HfO₂ with an oxide layer of 50% Na and 50% Tc, at 10.9×10¹⁴ cations/cm²", "family": "thinner and thicker dipole layers between amorphous silica and largely crystalline hafnia", "design": {"dopant": "Na", "codopant": "Tc", "share": 50, "cations": 12}, "added_cations_1e14_per_cm2": {"Na": 5.44, "Tc": 5.44}, "method": "Learned potentials made this structure. NEP89 quenched the two films, and PET-MAD relaxed them, and then, with every mass set to 25 u, melted the middle of the stack at 5000 K, held it at 3200 K for 4.5 ps, cooled it to 1400 K in 9 ps and then to 100 K, and relaxed it. r²SCAN at 500 eV (PAW, Γ point, dipole correction) then relaxed it for up to 12 steps, towards 0.12 eV/Å. Atoms tagged 0 stayed where the potentials put them, and those tagged 2 moved as one body. The undoped stacks' and crystalline oxides' values were calculated beforehand in the DFT code, with the same PAW files. A threshold shift is the vacuum step of a blank, which is the same stack with a layer of HfO₂, less this stack's. In trials with Tc alone, at eight cations a cell, no chain of bonds joined the silica to the hafnia in 8 of 11 cells. The shift of such a cell is that of two separate faces with the oxide between them, and not of a bonded gate stack. The blank's layer has as many cations as this one. What HSE06 adds to the blank is taken from a blank with eight. No cell was tested for whether bonds still join the silica to the hafnia.", "check_against_measurements": "At this dose the method failed its check. With La, Al and Y, mean shifts from the blank were 0.37 V off, where predicting no shift gives 0.29, though the three came out in the measured order. From the stack with no layer, which wasn't the check's zero, they were 0.20 V off. The measured values were interpolated or scaled from other doses, and the other elements and quantities are unchecked at this one. No measured shift was compared for Na. No measured shift was compared for Tc.", "limits": "There is no silicon channel, gate metal or fixed charge, and the layer was put at the interface by hand. The potentials have no explicit long-range electrostatics. PET-MAD's energies favour large dipoles more than r²SCAN's do, so it probably exaggerates differences between layers. The slab's free faces can set its gap. The melt's height is fixed by an assumed volume for each oxide, which the added thickness mostly repeats.", "note": "This is one small glass. Its step scatters from glass to glass by 0.6 to 1.2 V, depending on the layer, so only the mean of many is a prediction. A state's shares are as the DFT code divides it among the atoms, and another division would give other shares.", "zero_of_the_shifts": "The blank only adds HfO₂ to HfO₂, which should shift nothing, yet its vacuum step lies 0.41 ± 0.05 V from that of the stack with no layer, for an unknown cause. So the zero of these shifts is unsure by about that much, and those from the blank were mostly more negative than the measured ones.", "r2SCAN": {"vacuum_step_hafnia_less_silica_eV": -0.771, "slab_gap_eV": 0.836, "highest_filled_state_shares": {"Si": 0.05, "O": 0.94, "Hf": 0.0, "Na": 0.01, "Tc": 0.0}, "lowest_empty_state_shares": {"Si": 0.0, "O": 0.49, "Hf": 0.02, "Na": 0.0, "Tc": 0.48}, "threshold_shift_V": -1.072, "largest_force_left_eV_per_angstrom": 0.113, "dopants": {"Na": {"effective_coordination_number": 3.55, "oxygen_bond_angstrom": 2.311, "share_of_its_oxygens_on_Si": 0.25, "share_of_its_oxygens_on_Hf": 0.1}, "Tc": {"effective_coordination_number": 3.96, "oxygen_bond_angstrom": 1.712, "share_of_its_oxygens_on_Si": 0.04, "share_of_its_oxygens_on_Hf": 0.25}}, "Si_O_Si_bridges": 46, "oxygens_on_one_Si": 4, "O_O_bonds": 0}, "structure_from_the_learned_potentials": {"cell_angstrom": [10.5, 10.5, 32.0], "elements": "Si O O O O Si O Si O O O O O O O O Si O O O O Si Si O Si Si Si Si O O O O O O O O O Si O O O Si Si O O O Si O Si Si Si Si O O Si O O O O O O O Si Si O O Si Si O Si O O Hf O O O Hf O O Hf O Hf Hf Hf O O O Hf Hf Hf O O O O O O O O O O O Hf O Hf Hf O O O Hf Hf O Hf O Hf O O O O O Hf Hf O O O O O Hf O O O O Hf Hf O Hf O O O O O O O Hf Hf O Na Na O Tc O Na O O Tc Tc O Na O O O O O O O O O Tc O O O O Na Tc O O O O Tc O Na", "tags": "111110011001101000000000011101110111111111001001100110110110101100000001212111111121211212121212122122221121111111212222212221112212211122221222111111111111111111111111111111111111", "positions_angstrom": [[2.801, 9.896, 10.822], [6.795, 4.27, 11.409], [7.248, 9.943, 12.405], [3.286, 8.344, 10.731], [2.636, 10.266, 12.379], [8.188, 0.898, 6.72], [1.486, 5.811, 5.071], [4.06, 7.354, 11.783], [0.364, 6.808, 11.23], [5.612, 6.841, 7.068], [10.018, 4.666, 8.33], [8.099, 6.542, 11.107], [9.536, 5.488, 12.991], [2.063, 1.444, 7.691], [8.726, 9.132, 10.239], [3.98, 1.221, 5.742], [5.26, 0.381, 6.313], [0.76, 6.857, 7.387], [5.217, 0.581, 7.914], [10.128, 4.132, 5.824], [8.543, 2.496, 7.047], [6.962, 6.324, 7.866], [1.515, 7.2, 5.98], [6.756, 0.891, 5.908], [4.861, 9.972, 9.022], [3.612, 9.696, 13.602], [9.386, 1.821, 10.697], [6.327, 0.648, 12.992], [9.312, 0.175, 5.746], [1.779, 5.472, 9.59], [4.031, 3.133, 15.07], [4.187, 8.206, 13.145], [3.102, 7.544, 6.194], [9.537, 0.521, 11.71], [5.372, 2.91, 9.619], [6.518, 4.303, 14.596], [6.236, 9.395, 9.638], [10.366, 4.013, 12.773], [1.566, 10.284, 9.859], [10.383, 1.617, 9.364], [6.491, 5.631, 9.223], [6.468, 2.791, 10.706], [1.259, 4.335, 5.785], [4.125, 8.691, 8.329], [4.034, 0.222, 10.168], [7.865, 5.227, 7.001], [2.407, 1.551, 6.061], [9.303, 8.322, 12.616], [9.422, 6.789, 11.999], [0.943, 5.465, 8.208], [9.067, 4.085, 7.08], [7.705, 9.16, 9.008], [6.072, 1.851, 12.002], [0.387, 9.993, 7.61], [8.712, 9.615, 11.781], [10.469, 3.346, 14.183], [1.448, 0.438, 5.365], [7.882, 2.069, 10.169], [3.001, 6.145, 11.865], [7.754, 7.709, 8.299], [9.709, 3.117, 11.582], [8.077, 10.421, 8.065], [6.698, 5.763, 10.826], [1.599, 5.749, 11.198], [0.643, 8.482, 5.428], [5.111, 9.277, 5.989], [0.287, 9.986, 5.987], [4.492, 8.036, 6.872], [2.027, 2.975, 5.327], [0.948, 0.635, 8.612], [1.867, 4.512, 7.288], [1.263, 4.422, 12.029], [8.426, 9.676, 25.39], [3.153, 0.981, 21.438], [4.545, 9.67, 26.876], [8.72, 4.355, 21.327], [9.925, 0.863, 22.835], [7.455, 6.108, 19.355], [6.033, 6.126, 23.015], [2.201, 6.181, 21.574], [6.249, 4.331, 21.195], [4.909, 7.878, 22.806], [0.591, 0.915, 26.487], [2.369, 9.481, 21.394], [7.311, 0.928, 25.107], [8.728, 6.178, 23.187], [8.728, 7.969, 21.267], [5.843, 0.922, 26.501], [7.477, 6.165, 21.509], [3.183, 6.16, 25.396], [0.726, 9.839, 22.655], [1.736, 9.662, 26.915], [8.596, 8.376, 18.086], [4.545, 6.164, 26.878], [3.466, 6.119, 23.243], [1.738, 6.16, 26.915], [7.455, 0.251, 16.87], [6.99, 6.176, 26.929], [1.74, 2.661, 26.914], [0.723, 6.21, 23.033], [4.595, 4.42, 24.913], [0.593, 7.913, 26.492], [4.591, 0.918, 24.915], [0.592, 4.413, 26.491], [2.296, 2.862, 21.534], [5.99, 7.602, 17.459], [4.548, 2.672, 26.87], [3.559, 7.816, 21.323], [7.397, 2.67, 21.711], [10.112, 7.951, 22.699], [0.669, 2.465, 22.656], [4.754, 0.937, 22.795], [5.953, 9.694, 22.979], [10.1, 4.447, 22.748], [9.838, 0.927, 24.903], [3.445, 2.752, 23.254], [9.843, 7.921, 24.908], [4.596, 7.912, 24.918], [9.796, 9.676, 26.861], [5.842, 4.422, 26.503], [8.428, 6.176, 25.396], [10.395, 5.71, 18.231], [7.313, 7.924, 25.11], [6.991, 2.674, 26.923], [6.988, 9.674, 26.92], [8.667, 9.657, 23.235], [4.897, 4.432, 22.814], [3.446, 9.614, 23.194], [2.064, 0.913, 25.099], [9.797, 6.171, 26.869], [1.065, 7.858, 21.182], [8.426, 2.677, 25.392], [3.181, 9.664, 25.398], [1.04, 4.498, 21.273], [7.335, 9.658, 21.486], [2.044, 4.479, 17.01], [9.84, 4.424, 24.907], [2.069, 7.911, 25.106], [7.313, 4.429, 25.112], [2.065, 4.412, 25.101], [1.808, 2.494, 19.464], [9.799, 2.672, 26.863], [5.844, 7.92, 26.505], [3.181, 2.664, 25.393], [5.485, 6.709, 11.381], [3.432, 3.281, 8.941], [0.934, 9.29, 15.823], [9.754, 0.381, 15.426], [7.555, 7.062, 17.874], [4.952, 1.684, 18.867], [1.787, 2.628, 15.218], [5.974, 2.682, 23.157], [6.527, 9.83, 19.395], [1.532, 5.866, 17.865], [8.27, 1.16, 15.722], [8.135, 6.151, 16.561], [4.925, 4.248, 19.296], [5.457, 4.362, 17.168], [4.973, 0.111, 13.636], [8.691, 2.667, 23.292], [2.864, 9.608, 14.964], [4.318, 5.922, 15.167], [2.46, 6.024, 19.341], [7.244, 1.27, 14.249], [3.665, 9.766, 19.552], [4.858, 10.106, 17.119], [5.036, 10.488, 18.748], [1.767, 7.264, 16.884], [8.493, 2.705, 16.363], [6.27, 7.882, 21.267], [9.749, 1.654, 18.622], [8.771, 4.625, 15.078], [5.074, 4.425, 15.491], [8.666, 0.939, 21.28], [6.145, 1.035, 21.299], [0.958, 10.379, 19.911], [1.453, 0.765, 17.243], [0.855, 1.193, 18.78], [3.585, 4.421, 21.235], [4.066, 8.03, 16.059]]}, "structure_after_r2SCAN": {"cell_angstrom": [10.5, 10.5, 32.0], "elements": "Si O O O O Si O Si O O O O O O O O Si O O O O Si Si O Si Si Si Si O O O O O O O O O Si O O O Si Si O O O Si O Si Si Si Si O O Si O O O O O O O Si Si O O Si Si O Si O O Hf O O O Hf O O Hf O Hf Hf Hf O O O Hf Hf Hf O O O O O O O O O O O Hf O Hf Hf O O O Hf Hf O Hf O Hf O O O O O Hf Hf O O O O O Hf O O O O Hf Hf O Hf O O O O O O O Hf Hf O Na Na O Tc O Na O O Tc Tc O Na O O O O O O O O O Tc O O O O Na Tc O O O O Tc O Na", "tags": "111110011001101000000000011101110111111111001001100110110110101100000001212111111121211212121212122122221121111111212222212221112212211122221222111111111111111111111111111111111111", "positions_angstrom": [[2.794, 9.882, 10.84], [6.819, 4.281, 11.428], [7.24, 9.951, 12.409], [3.222, 8.315, 10.716], [2.634, 10.22, 12.403], [8.188, 0.898, 6.72], [1.486, 5.811, 5.071], [4.005, 7.327, 11.763], [0.289, 6.788, 11.197], [5.612, 6.841, 7.068], [10.018, 4.666, 8.33], [8.02, 6.605, 11.099], [9.419, 5.518, 12.975], [2.063, 1.444, 7.691], [8.729, 9.153, 10.236], [3.98, 1.221, 5.742], [5.26, 0.381, 6.313], [0.76, 6.857, 7.387], [5.217, 0.581, 7.914], [10.128, 4.132, 5.824], [8.543, 2.496, 7.047], [6.962, 6.324, 7.866], [1.515, 7.2, 5.98], [6.756, 0.891, 5.908], [4.861, 9.972, 9.022], [3.616, 9.643, 13.623], [9.348, 1.832, 10.668], [6.332, 0.631, 13.057], [9.312, 0.175, 5.746], [1.743, 5.435, 9.616], [3.575, 3.146, 15.314], [4.204, 8.179, 13.11], [3.102, 7.544, 6.194], [9.518, 0.554, 11.707], [5.29, 2.889, 9.756], [6.105, 4.238, 14.854], [6.236, 9.386, 9.628], [10.223, 4.031, 12.76], [1.577, 10.312, 9.868], [10.353, 1.607, 9.341], [6.497, 5.601, 9.207], [6.446, 2.786, 10.777], [1.259, 4.335, 5.785], [4.125, 8.691, 8.329], [4.048, 0.184, 10.198], [7.865, 5.227, 7.001], [2.407, 1.551, 6.061], [9.288, 8.344, 12.606], [9.356, 6.817, 11.981], [0.943, 5.465, 8.208], [9.067, 4.085, 7.08], [7.706, 9.161, 9.007], [6.144, 1.894, 12.13], [0.387, 9.993, 7.61], [8.703, 9.643, 11.777], [10.177, 3.329, 14.156], [1.448, 0.438, 5.365], [7.828, 2.051, 10.168], [2.926, 6.139, 11.892], [7.754, 7.709, 8.299], [9.671, 3.167, 11.493], [8.077, 10.421, 8.065], [6.661, 5.755, 10.813], [1.529, 5.732, 11.225], [0.643, 8.482, 5.428], [5.111, 9.277, 5.989], [0.287, 9.986, 5.987], [4.492, 8.036, 6.872], [2.027, 2.975, 5.327], [0.948, 0.635, 8.612], [1.867, 4.512, 7.288], [1.169, 4.455, 12.123], [8.2, 9.589, 25.722], [2.899, 0.898, 21.776], [4.32, 9.582, 27.209], [8.482, 4.266, 21.654], [9.684, 0.792, 23.168], [7.248, 6.049, 19.666], [5.805, 6.042, 23.336], [1.967, 6.093, 21.906], [6.008, 4.25, 21.517], [4.679, 7.794, 23.134], [0.366, 0.827, 26.82], [2.15, 9.394, 21.714], [7.085, 0.84, 25.439], [8.497, 6.096, 23.507], [8.504, 7.884, 21.597], [5.617, 0.835, 26.833], [7.244, 6.085, 21.825], [2.958, 6.073, 25.728], [0.488, 9.789, 22.919], [1.511, 9.575, 27.247], [8.41, 8.172, 18.124], [4.32, 6.076, 27.21], [3.237, 6.032, 23.575], [1.512, 6.072, 27.247], [7.437, 0.241, 17.016], [6.765, 6.088, 27.261], [1.515, 2.573, 27.246], [0.491, 6.123, 23.358], [4.37, 4.332, 25.245], [0.368, 7.825, 26.824], [4.366, 0.83, 25.248], [0.367, 4.325, 26.823], [2.06, 2.778, 21.879], [5.812, 7.367, 17.649], [4.323, 2.584, 27.202], [3.329, 7.729, 21.648], [7.149, 2.582, 22.031], [9.885, 7.87, 23.02], [0.43, 2.381, 22.986], [4.514, 0.843, 23.121], [5.723, 9.611, 23.329], [9.86, 4.361, 23.069], [9.613, 0.839, 25.236], [3.21, 2.671, 23.586], [9.617, 7.834, 25.24], [4.37, 7.824, 25.25], [9.57, 9.588, 27.194], [5.617, 4.335, 26.835], [8.203, 6.088, 25.728], [10.152, 5.954, 18.669], [7.088, 7.836, 25.443], [6.766, 2.586, 27.255], [6.763, 9.586, 27.252], [8.445, 9.573, 23.568], [4.664, 4.352, 23.14], [3.212, 9.525, 23.52], [1.839, 0.825, 25.432], [9.571, 6.083, 27.201], [0.839, 7.776, 21.516], [8.201, 2.589, 25.724], [2.956, 9.576, 25.73], [0.803, 4.408, 21.6], [7.117, 9.569, 21.841], [1.597, 4.581, 17.279], [9.615, 4.337, 25.239], [1.844, 7.823, 25.438], [7.088, 4.342, 25.444], [1.84, 4.324, 25.433], [1.663, 2.4, 19.772], [9.573, 2.585, 27.196], [5.619, 7.832, 26.837], [2.956, 2.576, 25.725], [5.403, 6.652, 11.324], [3.409, 3.366, 8.991], [0.978, 9.327, 15.967], [9.754, 0.39, 15.569], [7.374, 6.843, 18.09], [4.915, 1.636, 19.143], [1.352, 2.708, 15.437], [5.737, 2.588, 23.473], [6.496, 9.77, 19.704], [1.272, 5.972, 18.219], [8.244, 1.132, 15.855], [7.912, 5.768, 16.884], [4.669, 4.128, 19.607], [5.011, 4.323, 17.422], [4.961, 0.085, 13.65], [8.445, 2.584, 23.618], [2.886, 9.515, 14.994], [3.943, 5.921, 15.408], [2.259, 5.964, 19.667], [7.237, 1.167, 14.368], [3.647, 9.738, 19.957], [4.778, 9.983, 17.493], [4.989, 10.434, 19.101], [1.616, 7.393, 17.302], [8.447, 2.695, 16.451], [6.039, 7.811, 21.599], [9.662, 1.55, 18.841], [8.385, 4.572, 14.983], [4.655, 4.403, 15.743], [8.43, 0.862, 21.611], [5.882, 0.924, 21.616], [0.875, 10.241, 20.068], [1.407, 0.768, 17.468], [0.77, 1.108, 19.009], [3.346, 4.332, 21.569], [3.977, 8.043, 16.301]]}, "run_times": ["melt and quench of 2 cells with the learned potential PET-MAD, 64 runs (180 atoms): 3,535 to 6,091 s each on 4 vCPUs (AMD EPYC).", "r²SCAN relaxation, 128 runs (180 atoms): 208 to 1,401 s each on 16 vCPUs (AMD EPYC, Intel Xeon).", "HSE06 single point (180 atoms): 2,008 s on 16 vCPUs (AMD EPYC)."]}